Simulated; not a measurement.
{"formula": "Nb2CrMn5B2", "space_group": "P4/mbm", "property": "magnetic moments under pressure", "method": {"name": "r²SCAN, from cells of slightly less and more volume with the shape and atoms relaxed, at 0 K", "program": "dft", "known_error": "In our tests of r²SCAN on three strongly magnetic metals, the net moment's fall with pressure was within 12% of the measured one in two of them, but three times too small in YFe₂, and in 29 crystals whose d ln m/d ln V was 1 or more, another meta-GGA found no magnetic order in half, and typically differed by a factor of two in the rest."}, "notes": ["r²SCAN can give V, Cr or Mn moments that are too large, or that the real metal lacks, and may then make it far too soft. In one test, on ten metals in which a third or more of the atoms were of those elements and had at least 1 μB, three bulk moduli were 24 to 43% below the measured ones, and the rest within 18%.", "The remaining notes are on the crystal's structure and ground state.", "r²SCAN puts the magnetic metals Cr, Fe and Co too low in energy beside many of their compounds, so one that has been made can seem unstable, most of all where that element is among its competing phases.", "r²SCAN can give a metal moments that are too large, or that the real one lacks, and can choose the wrong order."], "values": {"log_moment_slope_with_log_volume": 2.7, "hydrostatic_bulk_modulus_GPa": 132}, "structure": {"cell": {"a": 8.622, "c": 3.169}, "sites": [["Nb", "4g", 0.1718, 0.6718, 0], ["Cr", "2a", 0, 0, 0], ["Mn", "2c", 0, 0.5, 0.5], ["Mn", "8j", 0.0672, 0.2155, 0.5], ["B", "4g", 0.3789, 0.8789, 0]], "relaxed_in": "r²SCAN", "starting_structure": "a calculated one from the Alexandria database"}, "ground_state": {"method": "r²SCAN", "program": "dft", "energy_above_hull_meV_per_atom": 127, "magnetic_order": "ferrimagnetic"}, "notes_on_the_results": {"notes": ["With 2% less and more volume (steps of 0.02 in ln V), and the shape and atoms relaxed, in the same magnetic order, the pressure changes by +2.78 and −2.50 GPa, which is a bulk modulus of 132 GPa. Each 1% of volume changes a by 0.24% and c by 0.52%.", "The integral of the spin density's size, which is 1.56 μB per atom, changes by −5.42% when squeezed and by +5.38% when stretched, so d ln m/d ln V is 2.70. The net moment changes by −0.230 and +0.224 μB per formula unit."]}, "run_times": {"this_property": ["r²SCAN relaxation in a fixed cell, 7 runs (20 atoms, 352 k-points, spin-polarised): from 41 s (2 steps) to 84 s (3 steps) on 16 vCPUs (Intel Xeon), summing to 7.6 min."]}}